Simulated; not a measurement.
{"formula": "Ir3Sn7", "space_group": "Im-3m", "property": "core-level shift in X-ray photoemission", "of": {"line": "Ir 4f", "reference": "iridium, in space group 225"}, "method": {"name": "r²SCAN without spin–orbit coupling, with a core electron lifted to the Fermi level on one atom in a supercell of 40 atoms, and the valence electrons relaxed (ΔSCF). Our own script subtracts the reference crystal's result", "program": "VASP 6.6.1", "known_error": "In our tests on 43 lines of metals it missed the measured shifts by 0.3 eV on average, and Pd's and Pt's in intermetallics were about 0.6 too high."}, "notes": ["A positive shift is a higher binding energy than the reference's. The initial-state part is from the level's depth in the ground state, and the screening part is positive where the hole is screened less well than in the reference. Satellites, vibrations and surfaces are left out.", "The level's depth is from the crystal's own cell, and the screening part from two runs of the supercell with the same settings, with the hole and without. There the hole's atom is a species of its own, and the others may have softer PAW files.", "The reference was calculated at its measured structure.", "The remaining notes are on the crystal's structure and ground state.", "r²SCAN puts grey tin, the reference for Sn, about 0.1 eV per atom too far below white tin, the metal (against the real difference in Mehl et al., arXiv:2010.07168). So a metal's formation energy can be about 0.1 eV too high for each Sn atom, as our fit to measured intermetallics also finds, with a wide scatter. That changes its energy above the hull only where elemental Sn is a competing phase."], "structure": {"cell": {"a": 9.429}, "sites": [["Ir", "12e", 0.3421, 0, 0], ["Sn", "12d", 0.25, 0, 0.5], ["Sn", "16f", 0.1648, 0.1648, 0.1648]], "relaxed_in": "r²SCAN", "starting_structure": "a measured one from the Crystallography Open Database"}, "values": {"binding_energy_from_the_fermi_level_eV": 60.66, "binding_energy_shift_eV": -0.14, "initial_state_part_eV": -0.43, "screening_part_eV": 0.29, "counted_from": "the Fermi level", "reference_counted_from": "the Fermi level"}, "ground_state": {"method": "r²SCAN", "program": "our DFT code", "energy_above_hull_meV_per_atom": 23, "magnetic_order": "none"}, "notes_on_the_results": {"notes": ["The remaining notes are on the crystal's structure and ground state.", "Spin–orbit coupling takes the ground state's density of states at the Fermi level from 0.09 to 0.18 per eV per atom."]}, "run_times": {"this_property": ["VASP, r²SCAN ground state with its core levels, 2 runs: 13 s (1 atom, 24×24×24 k-mesh) and 11 min (20 atoms, 6×6×6 k-mesh) on 16 vCPUs (AMD EPYC).", "VASP, r²SCAN ΔSCF core-level binding energy from a ground state and a core-hole run, 2 runs: 4.0 min (27 atoms, 4×4×4 k-mesh) and 6.4 min (40 atoms, 32 k-points) on 16 vCPUs.", "Together these used 5.7 vCPU-hours.", "Its runs, timed or not, include those on its reference."]}}